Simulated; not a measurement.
{"formula": "LaCr4Se8", "space_group": "R-3m", "property": "magnetic moments under pressure", "method": {"name": "r²SCAN, from cells of slightly less and more volume with the shape and atoms relaxed, at 0 K", "program": "dft", "known_error": "In our tests of r²SCAN on three strongly magnetic metals, the net moment's fall with pressure was within 12% of the measured one in two of them, but three times too small in YFe₂, and in 29 crystals whose d ln m/d ln V was 1 or more, another meta-GGA found no magnetic order in half, and typically differed by a factor of two in the rest."}, "notes": ["The remaining notes are on the crystal's structure and ground state.", "Without a U, r²SCAN can turn an insulating sulfide or selenide with moments into a metal, as r²SCAN did GaV₄S₈ in our tests, though most such metals had no gap in HSE06 either.", "r²SCAN can give a metal moments that are too large, or that the real one lacks, and can choose the wrong order."], "caution": "The crystal's structure or ground state is in some doubt; see the notes after the results.", "values": {"log_moment_slope_with_log_volume": 0.32, "hydrostatic_bulk_modulus_GPa": 46.6}, "structure": {"cell": {"a": 7.294, "c": 20.762}, "sites": [["La", "3a", 0, 0, 0], ["Cr", "3b", 0, 0, 0.5], ["Cr", "9d", 0.5, 0, 0.5], ["Se", "6c", 0, 0, 0.2353], ["Se", "18h", 0.1635, 0.8365, 0.5681]], "relaxed_in": "r²SCAN", "starting_structure": "a calculated one from the Alexandria database"}, "ground_state": {"method": "r²SCAN", "program": "dft", "energy_above_hull_meV_per_atom": 48, "magnetic_order": "ferromagnetic", "kind_of_order_is_decided_in_this_method": false}, "notes_on_the_results": {"notes": ["With 2% less and more volume (steps of 0.02 in ln V), and the shape and atoms relaxed, in the same magnetic order, the pressure changes by +0.97 and −0.89 GPa, which is a bulk modulus of 46.6 GPa. Each 1% of volume changes a by 0.23% and c by 0.54%.", "The integral of the spin density's size, which is 1.13 μB per atom, changes by −0.63% when squeezed and by +0.63% when stretched, so d ln m/d ln V is 0.32. The net moment changes by −0.001 and +0.001 μB per formula unit.", "The remaining notes are on the crystal's structure and ground state.", "The magnetic order is undecided, since the lowest states are too close to rank with confidence.", "The ground state's Fermi level lies about 0.3 eV below a gap of about 0.8 eV, with 1 hole between them for every 13 atoms."]}, "run_times": {"this_property": ["r²SCAN relaxation in a fixed cell, 5 runs (13 atoms, 320 k-points, spin-polarised): from 22 s (1 step) to 41 s (4 steps) on 16 vCPUs (AMD EPYC), summing to 2.5 min."]}}